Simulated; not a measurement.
{"material": "amorphous Al₃₉Sn₃₉Zn₂₂ oxide", "family": "amorphous oxide semiconductors", "design": {"base": "Zn", "second": "Al", "second_percent": 39, "third": "Sn", "third_percent": 39, "fourth": null, "fourth_percent": 0}, "nominal_atomic_percent": {"Al": 15.09, "O": 61.32, "Sn": 15.09, "Zn": 8.51}, "method": "One cell of this glass, which learned potentials quenched from the melt and DFT then relaxed. One cell's values scatter about the glass's. Springs kept the hot anions from pairing. So fast a quench leaves more disorder than a real glass has, and the composition may really crystallise or unmix. VASP then calculated the cells in r²SCAN+rVV10 at one k-point, without spin. A cell counts as relaxed if no force is over 0.15 eV/Å. A learned potential proposes how the ions follow a strain or a field, and directions in which it slides are pinned. That can leave one cell's modulus a fifth too high. The moduli are Voigt's averages, an upper bound. Neighbours are counted within 1.32 times the cation's usual distance to its three nearest anions, and their means are over the cations. The mean bond length averages each kind of bond's median. The formation energy is from the elements' crystals and molecules, whose runs had their own cutoff and k-meshes, with no correction. The electrons' responses are plain r²SCAN's. The spectrum is of independent electrons on a finer mesh, with the empty bands raised by HSE06's shift. Tauc's line is fitted where α is 30,000 to 200,000 per cm, and no gap is given where it ends well below the cells' lowest transitions. The index is at 633 nm, from ε∞ in a finite field, with that spectrum's dispersion.", "check_against_measurements": {"summary": "Against measurements on dense films and bulk glasses of oxides and oxynitrides, this method's mean error, and its root-mean-square error in a change, were: density 1% low and 5% (45 cases); Young's modulus 18% low and 21% (29 cases); index 1% high and 3% (34 cases); dielectric constant κ 3% low and 37% (76 cases); Tauc gap 13% low and 23% (31 cases, and 1 with no value). Over amorphous materials of all sorts, they were 1% high and 2% for 50 bond lengths, and 1% high and 13% for 53 coordination numbers. No formation energy or thermal conductivity was compared.", "properties": {"density": {"bar": "met", "least_change_taken_as_resolved": "12%"}, "Young's modulus": {"bar": "missed, with an error in a change of 21% (23% among films), against a bar of 11% and 64% for predicting no change", "least_change_taken_as_resolved": "26%"}, "refractive index": {"bar": "missed, with an error in a change of 4.1% among films, against a bar of 3.5% and 19% for predicting no change", "least_change_taken_as_resolved": "7%"}, "dielectric constant κ": {"bar": "missed, with an error in a change of 37% (45% among films), against a bar of 15% and 90% for predicting no change", "least_change_taken_as_resolved": "57%"}, "mean bond length": {"bar": "missed, with an error in a change of 2.7% among films, against a bar of 2% and 22% for predicting no change", "least_change_taken_as_resolved": "4%"}, "mean coordination number": {"bar": "missed, with an error in a change of 13% (15% among films), against a bar of 10% and 69% for predicting no change", "least_change_taken_as_resolved": "17%"}}}, "atoms_in_the_cell": {"Al": 14, "O": 59, "Sn": 15, "Zn": 8}, "density_g_per_cm3": 5.187, "youngs_modulus_gpa": 132.154, "mean_coordination": 5.054, "mean_bond_length_angstrom": 1.951, "formation_energy_ev_per_atom": -2.264, "static_dielectric_constant": 11.115, "refractive_index": 1.887, "bulk_modulus_gpa": 113.307, "shear_modulus_gpa": 50.61, "electronic_dielectric_constant": 3.452, "hse06_gap_between_levels_at_gamma_ev": 3.387, "failures": [], "structure_from_the_learned_potential": {"cubic_cell_side_angstrom": 10.516, "positions_angstrom": {"Al": [[0.767, 4.029, 0.028], [2.966, 6.557, 10.327], [1.111, 1.182, 9.523], [3.54, 3.589, 9.695], [6.69, 0.581, 9.032], [9.737, 1.957, 4.531], [8.178, 8.675, 8.405], [1.982, 3.258, 5.172], [0.325, 0.107, 7.186], [8.993, 2.831, 1.394], [0.031, 4.47, 3.102], [4.15, 1.746, 4.261], [7.753, 9.993, 5.337], [2.248, 9.15, 0.689]], "O": [[1.749, 2.804, 9.732], [3.858, 2.695, 0.843], [9.152, 7.414, 9.215], [8.869, 2.932, 3.234], [1.735, 5.298, 2.971], [5.197, 10.495, 8.258], [9.217, 5.619, 2.619], [1.888, 0.316, 8.159], [3.721, 10.035, 0.36], [7.405, 2.117, 8.522], [3.118, 5.4, 8.747], [9.897, 9.083, 7.578], [0.454, 5.464, 9.458], [6.113, 1.209, 0.108], [8.274, 3.189, 5.839], [8.021, 0.931, 4.454], [7.337, 3.531, 1.313], [1.064, 0.042, 0.348], [2.492, 4.878, 0.468], [6.919, 7.167, 2.977], [1.145, 6.968, 7.018], [7.335, 6.046, 0.266], [8.954, 1.06, 1.2], [3.54, 0.433, 3.231], [8.785, 6.606, 5.472], [3.158, 3.173, 3.792], [9.993, 1.261, 6.172], [9.431, 3.57, 10.147], [3.116, 7.507, 1.405], [4.645, 7.117, 10.017], [0.247, 3.495, 1.638], [5.822, 5.111, 6.798], [3.947, 9.911, 6.079], [5.509, 1.995, 3.0], [7.506, 9.906, 7.107], [5.85, 9.608, 1.947], [8.446, 4.734, 7.885], [6.787, 7.546, 7.925], [3.91, 2.647, 8.16], [2.751, 4.506, 6.131], [9.072, 9.03, 4.693], [2.678, 1.644, 5.603], [1.923, 7.97, 9.894], [5.218, 4.394, 9.589], [6.297, 9.061, 5.024], [0.387, 3.463, 4.529], [0.349, 7.25, 4.075], [10.107, 1.096, 8.662], [6.803, 4.625, 4.157], [4.891, 5.417, 2.187], [9.054, 8.894, 1.88], [0.45, 3.505, 7.233], [1.225, 9.488, 5.844], [7.552, 9.702, 9.681], [4.262, 7.477, 7.24], [5.336, 2.249, 5.521], [3.541, 7.815, 4.282], [1.42, 9.096, 2.34], [0.339, 0.867, 3.596]], "Sn": [[3.609, 0.89, 7.325], [7.652, 5.102, 6.023], [2.101, 7.274, 3.089], [5.289, 6.132, 8.448], [6.989, 2.608, 4.2], [4.679, 0.862, 1.497], [3.392, 4.209, 2.16], [1.508, 5.083, 7.612], [6.878, 5.323, 2.119], [10.367, 10.402, 1.975], [5.584, 8.95, 6.909], [10.323, 7.976, 5.879], [8.853, 5.516, 9.673], [8.861, 7.479, 3.323], [9.172, 2.648, 7.7]], "Zn": [[4.543, 3.705, 6.587], [6.526, 3.107, 10.106], [7.581, 10.085, 1.076], [0.438, 7.803, 8.861], [5.338, 8.357, 3.517], [2.859, 8.196, 6.125], [5.08, 8.526, 0.583], [1.97, 10.493, 4.288]]}}, "structure_relaxed_by_dft": {"cubic_cell_side_angstrom": 10.509, "positions_angstrom": {"Al": [[0.767, 4.03, 0.034], [2.971, 6.547, 10.32], [1.1, 1.182, 9.514], [3.537, 3.584, 9.692], [6.682, 0.584, 9.031], [9.732, 1.949, 4.522], [8.174, 8.675, 8.401], [1.98, 3.25, 5.182], [0.32, 0.103, 7.178], [8.99, 2.835, 1.393], [0.025, 4.458, 3.102], [4.144, 1.741, 4.269], [7.748, 9.99, 5.327], [2.249, 9.142, 0.682]], "O": [[1.74, 2.804, 9.716], [3.839, 2.691, 0.849], [9.144, 7.413, 9.213], [8.873, 2.942, 3.23], [1.726, 5.296, 2.976], [5.192, 10.479, 8.262], [9.229, 5.623, 2.59], [1.879, 0.314, 8.154], [3.716, 10.037, 0.353], [7.399, 2.117, 8.515], [3.118, 5.394, 8.746], [9.883, 9.076, 7.568], [0.456, 5.466, 9.458], [6.103, 1.216, 0.108], [8.264, 3.19, 5.831], [8.016, 0.933, 4.437], [7.328, 3.53, 1.324], [1.059, 0.035, 0.339], [2.489, 4.874, 0.47], [6.916, 7.166, 2.964], [1.139, 6.958, 7.007], [7.305, 6.037, 0.245], [8.955, 1.061, 1.199], [3.535, 0.434, 3.231], [8.784, 6.598, 5.456], [3.157, 3.172, 3.806], [9.987, 1.259, 6.16], [9.423, 3.581, 10.16], [3.118, 7.507, 1.402], [4.652, 7.103, 10.017], [0.265, 3.482, 1.643], [5.816, 5.114, 6.787], [3.951, 9.904, 6.074], [5.497, 1.997, 3.002], [7.503, 9.905, 7.098], [5.847, 9.605, 1.947], [8.438, 4.738, 7.876], [6.798, 7.535, 7.906], [3.911, 2.636, 8.164], [2.748, 4.494, 6.142], [9.061, 9.024, 4.682], [2.679, 1.642, 5.61], [1.934, 7.963, 9.876], [5.214, 4.386, 9.572], [6.297, 9.044, 5.018], [0.391, 3.452, 4.524], [0.355, 7.256, 4.067], [10.093, 1.098, 8.649], [6.806, 4.631, 4.146], [4.874, 5.403, 2.19], [9.055, 8.878, 1.869], [0.437, 3.513, 7.222], [1.22, 9.482, 5.847], [7.536, 9.692, 9.679], [4.265, 7.469, 7.245], [5.34, 2.236, 5.523], [3.542, 7.804, 4.292], [1.42, 9.086, 2.332], [0.34, 0.861, 3.592]], "Sn": [[3.608, 0.88, 7.33], [7.643, 5.104, 6.015], [2.107, 7.272, 3.09], [5.301, 6.13, 8.447], [6.985, 2.613, 4.186], [4.675, 0.865, 1.499], [3.369, 4.202, 2.168], [1.507, 5.08, 7.617], [6.857, 5.327, 2.105], [10.363, 10.388, 1.971], [5.584, 8.944, 6.904], [10.315, 7.969, 5.869], [8.845, 5.518, 9.666], [8.858, 7.471, 3.315], [9.159, 2.645, 7.677]], "Zn": [[4.552, 3.697, 6.59], [6.525, 3.109, 10.103], [7.578, 10.081, 1.078], [0.44, 7.809, 8.858], [5.327, 8.348, 3.514], [2.85, 8.186, 6.141], [5.079, 8.535, 0.567], [1.971, 10.475, 4.291]]}}, "run_times": ["melt and quench on the learned potential PET-MAD-S 1.6 (with VASP's single points, to correct its pressure), 6 runs (96 to 103 atoms): 2,092 to 3,452 s each on 16 vCPUs (AMD EPYC, Intel Xeon).", "r²SCAN+rVV10 relaxation in VASP, 6 runs (96 to 103 atoms): 645 to 1,728 s each on 16 vCPUs (AMD EPYC, Intel Xeon).", "r²SCAN response to a field in VASP, 4 runs (96 to 103 atoms): 1,987 to 2,885 s each on 16 vCPUs (AMD EPYC).", "r²SCAN+rVV10 force constants in VASP, 4 runs (96 to 103 atoms): 1,277 to 1,747 s each on 16 vCPUs (AMD EPYC, Intel Xeon).", "r²SCAN+rVV10 elastic constants in VASP, 6 runs (96 to 103 atoms): 1,712 to 3,893 s each on 16 vCPUs (AMD EPYC, Intel Xeon).", "HSE06 levels in VASP, 4 runs (96 to 103 atoms): 241 to 288 s each on 16 vCPUs (AMD EPYC, Intel Xeon).", "r²SCAN optical spectrum in VASP, 4 runs (96 to 103 atoms): 860 to 1,607 s each on 16 vCPUs (AMD EPYC, Intel Xeon)."]}